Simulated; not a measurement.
{"material": "amorphous SiO₂/largely crystalline HfO₂ with an oxide layer of 50% Ba and 50% Rb", "family": "dipole layers between amorphous silica and largely crystalline hafnia", "design": {"dopant": "Ba", "codopant": "Rb", "share": 50}, "added_cations_1e14_per_cm2": {"Ba": 3.63, "Rb": 3.63}, "method": "Learned potentials made this structure. NEP89 quenched the two films, and PET-MAD relaxed them, and then, with every mass set to 25 u, melted the middle of the stack at 5000 K, held it at 3200 K for 4.5 ps, cooled it to 1400 K in 9 ps and then to 100 K, and relaxed it. r²SCAN at 500 eV (PAW, Γ point, dipole correction) then relaxed it for up to 12 steps, towards 0.12 eV/Å. Atoms tagged 0 stayed where the potentials put them, and those tagged 2 moved as one body. The undoped stacks' and crystalline oxides' values were calculated beforehand in the DFT code, with the same PAW files. A threshold shift is the vacuum step of a blank, which is the same stack with a layer of HfO₂, less this stack's.", "check_against_measurements": "This method missed its check: for six elements, differences between mean shifts were 0.32 V off, where 0.25 was allowed and predicting no change gives 0.44. That supports a large change's direction, and not its size. The other quantities are unchecked. No measured shift was compared for Ba. No measured shift was compared for Rb.", "limits": "There is no silicon channel, gate metal or fixed charge, and the layer was put at the interface by hand. The potentials have no explicit long-range electrostatics. PET-MAD's energies favour large dipoles more than r²SCAN's do, so it probably exaggerates differences between layers. The slab's free faces can set its gap. The melt's height is fixed by an assumed volume for each oxide, which the added thickness mostly repeats.", "note": "This is one small glass. Its step scatters from glass to glass by 0.6 to 1.2 V, depending on the layer, so only the mean of many is a prediction. A state's shares are as the DFT code divides it among the atoms, and another division would give other shares.", "zero_of_the_shifts": "The blank only adds HfO₂ to HfO₂, which should shift nothing, yet its vacuum step lies 0.26 ± 0.05 V from that of the stack with no layer, for an unknown cause. So the zero of these shifts is unsure by about that much, and those from the blank were mostly more negative than the measured ones.", "threshold_shift_of_all_cells_V": {"mean": -1.64, "standard_error": 0.106, "cells": 126, "mean_from_the_stack_with_no_layer": -1.378}, "r2SCAN": {"vacuum_step_hafnia_less_silica_eV": 0.561, "slab_gap_eV": 3.657, "highest_filled_state_shares": {"O": 0.93, "Si": 0.01, "Hf": 0.04, "Ba": 0.02, "Rb": 0.01}, "lowest_empty_state_shares": {"O": 0.7, "Si": 0.17, "Hf": 0.01, "Ba": 0.08, "Rb": 0.05}, "threshold_shift_V": -2.338, "largest_force_left_eV_per_angstrom": 0.095, "dopants": {"Ba": {"effective_coordination_number": 4.88, "oxygen_bond_angstrom": 2.676, "share_of_its_oxygens_on_Si": 0.56, "share_of_its_oxygens_on_Hf": 0.44}, "Rb": {"effective_coordination_number": 5.41, "oxygen_bond_angstrom": 2.964, "share_of_its_oxygens_on_Si": 0.76, "share_of_its_oxygens_on_Hf": 0.43}}, "Si_O_Si_bridges": 42, "oxygens_on_one_Si": 12, "O_O_bonds": 0}, "structure_from_the_learned_potentials": {"cell_angstrom": [10.5, 10.5, 30.0], "elements": "O O Si O Si Si Si O O O O Si O O O O O O O Si O Si O Si O Si Si O O Si O Si O O O O O Si O O Si O Si Si O O Si O O O O Si Si O O O Si O Si O O O O O O O O Si O Si Si O O O O O Hf O O Hf Hf Hf O O Hf O O O O O Hf O O Hf Hf Hf Hf O O O O O Hf O Hf O O O Hf O O O O O O O Hf Hf Hf Hf Hf O Hf Hf O O O O O O Hf O O Hf O O O Hf O O Hf O O O Ba O Ba Rb Rb Ba Rb O Ba O O Rb O O", "tags": "10101110010010010110101010010010010000111011101000000100111001110110001011212111111121122221121212111121122121122222111111212111111121111221111111111111111111", "positions_angstrom": [[6.513, 10.049, 16.45], [4.858, 1.587, 7.582], [5.144, 7.054, 9.413], [4.294, 5.002, 6.66], [2.235, 4.911, 14.051], [4.312, 9.311, 13.044], [8.838, 2.087, 13.562], [9.667, 4.363, 6.065], [8.791, 8.791, 8.208], [3.439, 1.337, 9.925], [9.619, 6.216, 7.728], [8.195, 3.984, 6.686], [4.056, 7.707, 13.187], [8.882, 0.385, 5.114], [7.023, 5.058, 6.33], [10.107, 3.657, 10.225], [2.601, 3.229, 5.849], [2.698, 9.752, 18.497], [7.74, 2.55, 10.487], [2.325, 1.642, 5.95], [8.74, 3.698, 13.242], [7.65, 1.052, 5.959], [2.281, 7.452, 11.118], [9.894, 7.629, 8.465], [5.571, 9.323, 12.002], [5.708, 5.776, 6.917], [1.197, 8.036, 6.189], [7.773, 7.846, 11.477], [0.794, 8.129, 7.786], [0.125, 5.529, 6.634], [6.056, 8.383, 9.615], [8.999, 10.402, 8.214], [2.305, 1.253, 7.553], [9.769, 1.791, 14.839], [0.942, 1.291, 5.207], [7.701, 0.554, 7.511], [5.988, 5.991, 8.505], [3.509, 1.893, 8.46], [7.373, 10.454, 10.764], [4.656, 6.442, 10.825], [3.465, 6.824, 11.961], [0.524, 9.231, 5.336], [6.717, 8.994, 10.959], [4.928, 9.985, 15.976], [0.761, 4.456, 13.375], [8.339, 3.732, 8.282], [9.72, 5.0, 13.597], [3.242, 3.494, 8.469], [4.696, 9.592, 7.026], [5.389, 7.23, 6.256], [7.774, 2.646, 5.907], [4.857, 0.524, 6.324], [4.173, 8.086, 6.933], [8.029, 5.344, 10.367], [3.883, 7.493, 8.427], [3.593, 0.827, 5.341], [8.592, 3.856, 9.874], [5.005, 9.912, 14.36], [8.772, 6.61, 11.065], [1.544, 5.079, 7.294], [6.196, 0.616, 5.426], [9.333, 1.278, 12.175], [3.068, 5.388, 12.629], [9.915, 7.29, 10.048], [0.556, 6.672, 5.568], [9.478, 0.541, 9.636], [1.969, 6.045, 15.135], [10.387, 0.167, 5.694], [2.803, 8.039, 6.073], [2.924, 4.26, 7.064], [8.488, 1.135, 10.81], [10.269, 0.291, 7.304], [5.127, 2.742, 21.602], [8.619, 0.949, 22.056], [6.185, 4.481, 23.063], [7.792, 9.7, 20.394], [1.91, 6.228, 24.039], [5.137, 6.219, 21.55], [2.103, 6.666, 18.33], [1.636, 6.193, 20.275], [6.672, 6.426, 18.717], [3.76, 1.229, 18.394], [4.075, 0.76, 16.428], [8.622, 8.002, 22.07], [9.595, 0.979, 23.817], [7.666, 2.618, 20.382], [0.701, 0.967, 20.8], [6.183, 0.981, 23.07], [8.381, 2.729, 24.164], [3.24, 7.979, 24.001], [7.073, 6.233, 22.444], [10.216, 9.657, 19.381], [4.932, 6.175, 17.821], [1.91, 9.725, 24.043], [4.17, 7.97, 22.154], [7.073, 2.73, 22.445], [1.595, 2.784, 20.294], [8.379, 6.223, 24.16], [7.642, 6.345, 20.49], [0.576, 4.505, 20.818], [2.648, 6.236, 22.185], [2.649, 9.713, 22.175], [9.597, 4.479, 23.804], [5.699, 0.701, 18.945], [6.76, 2.569, 18.424], [3.236, 0.977, 23.99], [0.158, 2.721, 23.101], [2.141, 2.433, 18.401], [7.073, 9.731, 22.448], [8.575, 4.461, 22.028], [5.625, 8.253, 19.136], [8.378, 9.725, 24.17], [0.158, 6.226, 23.104], [0.157, 9.725, 23.113], [6.182, 7.981, 23.071], [0.87, 4.474, 24.877], [4.093, 4.481, 22.068], [4.178, 0.991, 22.165], [8.309, 0.781, 15.932], [9.117, 4.442, 20.045], [3.761, 7.874, 18.316], [4.862, 2.961, 18.139], [9.595, 7.979, 23.813], [9.282, 7.968, 20.11], [3.238, 4.481, 23.989], [10.029, 6.207, 19.335], [7.549, 4.576, 18.547], [2.635, 2.749, 22.179], [8.275, 0.786, 18.214], [7.319, 2.493, 16.593], [6.923, 9.686, 18.531], [5.135, 9.733, 21.655], [0.87, 0.979, 24.886], [9.282, 0.947, 20.062], [9.248, 9.592, 15.829], [4.298, 8.622, 16.524], [3.198, 1.017, 20.359], [1.909, 2.726, 24.037], [0.869, 7.973, 24.884], [3.187, 7.93, 20.326], [1.706, 9.71, 20.279], [8.04, 7.84, 18.222], [10.046, 2.754, 19.404], [3.034, 4.519, 20.252], [3.056, 4.514, 17.149], [9.288, 5.769, 14.903], [1.821, 9.914, 10.453], [6.059, 3.965, 14.901], [7.392, 7.94, 14.533], [1.596, 4.849, 10.456], [5.074, 1.901, 12.061], [3.086, 3.671, 14.585], [0.09, 7.406, 16.461], [0.695, 7.94, 20.863], [7.442, 1.396, 14.022], [1.858, 1.136, 14.773], [9.567, 6.094, 12.338], [3.099, 10.191, 12.556]]}, "structure_after_r2SCAN": {"cell_angstrom": [10.5, 10.5, 30.0], "elements": "O O Si O Si Si Si O O O O Si O O O O O O O Si O Si O Si O Si Si O O Si O Si O O O O O Si O O Si O Si Si O O Si O O O O Si Si O O O Si O Si O O O O O O O O Si O Si Si O O O O O Hf O O Hf Hf Hf O O Hf O O O O O Hf O O Hf Hf Hf Hf O O O O O Hf O Hf O O O Hf O O O O O O O Hf Hf Hf Hf Hf O Hf Hf O O O O O O Hf O O Hf O O O Hf O O Hf O O O Ba O Ba Rb Rb Ba Rb O Ba O O Rb O O", "tags": "10101110010010010110101010010010010000111011101000000100111001110110001011212111111121122221121212111121122121122222111111212111111121111221111111111111111111", "positions_angstrom": [[7.195, 9.913, 16.475], [4.858, 1.587, 7.582], [5.176, 7.089, 9.402], [4.294, 5.002, 6.66], [2.475, 4.783, 14.061], [4.593, 9.244, 13.228], [9.186, 2.012, 13.586], [9.667, 4.363, 6.065], [8.791, 8.791, 8.208], [3.448, 1.341, 9.935], [9.619, 6.216, 7.728], [8.195, 3.984, 6.686], [4.322, 7.637, 13.322], [8.882, 0.385, 5.114], [7.023, 5.058, 6.33], [10.208, 3.743, 10.141], [2.601, 3.229, 5.849], [3.412, 9.605, 18.566], [7.867, 2.536, 10.524], [2.325, 1.642, 5.95], [9.009, 3.631, 13.292], [7.65, 1.052, 5.959], [2.401, 7.531, 11.38], [9.894, 7.629, 8.465], [5.495, 9.306, 11.864], [5.708, 5.776, 6.917], [1.197, 8.036, 6.189], [7.781, 7.794, 11.478], [0.794, 8.129, 7.786], [0.125, 5.529, 6.634], [6.137, 8.396, 9.562], [8.999, 10.402, 8.214], [2.305, 1.253, 7.553], [10.264, 1.737, 14.736], [0.942, 1.291, 5.207], [7.701, 0.554, 7.511], [5.988, 5.991, 8.505], [3.509, 1.893, 8.46], [7.494, 10.407, 10.9], [4.722, 6.508, 10.832], [3.641, 6.833, 12.091], [0.524, 9.231, 5.336], [6.75, 8.977, 10.952], [5.606, 9.83, 16.006], [0.99, 4.526, 13.283], [8.339, 3.732, 8.282], [9.945, 4.974, 13.592], [3.242, 3.494, 8.469], [4.696, 9.592, 7.026], [5.389, 7.23, 6.256], [7.774, 2.646, 5.907], [4.857, 0.524, 6.324], [4.173, 8.086, 6.933], [8.058, 5.3, 10.399], [3.883, 7.493, 8.427], [3.593, 0.827, 5.341], [8.668, 3.845, 9.866], [5.633, 9.708, 14.375], [8.805, 6.57, 11.074], [1.544, 5.079, 7.294], [6.196, 0.616, 5.426], [9.553, 1.254, 12.127], [3.306, 5.346, 12.669], [9.93, 7.263, 10.048], [0.556, 6.672, 5.568], [9.5, 0.527, 9.622], [2.293, 5.865, 15.211], [10.387, 0.167, 5.694], [2.803, 8.039, 6.073], [2.924, 4.26, 7.064], [8.582, 1.113, 10.844], [10.269, 0.291, 7.304], [5.856, 2.59, 21.665], [9.335, 0.79, 22.123], [6.904, 4.329, 23.138], [8.506, 9.54, 20.448], [2.63, 6.075, 24.115], [5.881, 6.065, 21.567], [2.821, 6.492, 18.378], [2.37, 6.036, 20.344], [7.334, 6.295, 18.864], [4.487, 1.095, 18.459], [4.768, 0.611, 16.474], [9.335, 7.871, 22.15], [10.315, 0.826, 23.893], [8.394, 2.472, 20.452], [1.416, 0.816, 20.871], [6.903, 0.828, 23.146], [9.101, 2.576, 24.24], [3.959, 7.827, 24.077], [7.792, 6.081, 22.52], [10.94, 9.5, 19.446], [5.645, 6.018, 17.862], [2.63, 9.572, 24.119], [4.891, 7.82, 22.23], [7.793, 2.577, 22.521], [2.321, 2.638, 20.357], [9.099, 6.07, 24.236], [8.413, 6.206, 20.582], [1.285, 4.36, 20.894], [3.388, 6.083, 22.257], [3.378, 9.56, 22.244], [10.316, 4.327, 23.88], [6.408, 0.554, 19.0], [7.466, 2.43, 18.53], [3.955, 0.824, 24.066], [0.878, 2.568, 23.177], [2.854, 2.289, 18.44], [7.793, 9.578, 22.524], [9.289, 4.306, 22.101], [6.309, 8.121, 19.201], [9.098, 9.572, 24.246], [0.877, 6.074, 23.18], [0.877, 9.572, 23.188], [6.902, 7.828, 23.147], [1.59, 4.322, 24.953], [4.813, 4.326, 22.15], [4.9, 0.839, 22.245], [8.92, 0.696, 16.0], [9.842, 4.302, 20.124], [4.454, 7.722, 18.375], [5.58, 2.828, 18.167], [10.315, 7.827, 23.889], [10.013, 7.814, 20.207], [3.957, 4.328, 24.065], [10.76, 6.064, 19.385], [8.226, 4.454, 18.642], [3.362, 2.598, 22.249], [8.966, 0.631, 18.277], [8.113, 2.44, 16.715], [7.633, 9.534, 18.608], [5.861, 9.58, 21.72], [1.589, 0.827, 24.962], [10.005, 0.799, 20.133], [10.01, 9.589, 15.902], [4.991, 8.465, 16.57], [3.919, 0.883, 20.416], [2.628, 2.573, 24.113], [1.588, 7.821, 24.96], [3.898, 7.767, 20.383], [2.423, 9.561, 20.356], [8.717, 7.673, 18.291], [10.765, 2.605, 19.474], [3.749, 4.361, 20.316], [3.709, 4.359, 17.118], [9.576, 5.705, 14.943], [1.932, 10.085, 10.992], [7.082, 4.451, 15.5], [8.181, 8.123, 14.378], [1.679, 4.979, 10.527], [5.053, 2.07, 12.762], [3.234, 3.457, 14.511], [0.604, 7.236, 16.652], [1.41, 7.783, 20.952], [7.882, 1.246, 14.156], [2.148, 0.833, 15.492], [9.614, 6.083, 12.362], [3.326, 10.178, 13.063]]}, "run_times": ["melt and quench of 2 cells with the learned potential PET-MAD, 64 runs (158 atoms): 2,030 to 7,822 s each on 4 vCPUs (AMD EPYC, Intel Xeon).", "r²SCAN relaxation, 126 runs (158 atoms): 132 to 1,208 s each on 16 vCPUs (AMD EPYC, Intel Xeon).", "HSE06 single point, 4 runs (158 atoms): 403 to 913 s each on 16 vCPUs (AMD EPYC, Intel Xeon)."]}